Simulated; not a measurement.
{"formula": "BaInGa2Ge", "space_group": "Imm2", "property": "electric field gradients and quadrupole couplings", "method": {"name": "r²SCAN", "program": "dft", "known_error": "In our tests on 74 crystals, 83 quadrupole couplings of various elements lay typically 10% from the measured ones, and within 25% four times in five, though small ones can be far off."}, "notes": ["The gradients are for atoms at rest. Vzz is the tensor's principal value of largest size. A coupling is the size of eQVzz/h, for the isotope's tabulated quadrupole moment Q (Stone, IAEA, INDC(NDS)-0833, 2021). A site's number counts its element's sites in the structure's order.", "Spin–orbit coupling is left out, which can move the gradients at and beside In. In our tests it moved some heavy elements' by next to nothing, and Bi's in Bi₂Se₃ by over half."], "caution": "Some of these results are doubtful; see the notes after them.", "structure": {"cell": {"a": 4.752, "b": 4.917, "c": 10.558}, "sites": [["Ba", "2a", 0, 0, 0], ["In", "2b", 0, 0.5, 0.2482], ["Ga", "2a", 0, 0, 0.3683], ["Ga", "2b", 0, 0.5, 0.7426], ["Ge", "2a", 0, 0, 0.6111]], "relaxed_in": "r²SCAN", "starting_structure": "a calculated one from the Alexandria database"}, "values": {"sites": {"Ba": {"Vzz_1e21_V_per_m2": 2.89, "asymmetry": 0.73, "isotope": "137Ba", "quadrupole_coupling_size_MHz": 16.5, "highest_NQR_line_MHz": 8.95}, "In": {"Vzz_1e21_V_per_m2": -5.72, "asymmetry": 0.84, "isotope": "115In", "quadrupole_coupling_size_MHz": 107, "highest_NQR_line_MHz": 16.8}, "Ga1": {"Vzz_1e21_V_per_m2": 0.75, "asymmetry": 0.89, "Vzz_axis": "along c (towards a neighbouring Ge)", "isotope": "69Ga", "quadrupole_coupling_size_MHz": 3.1, "highest_NQR_line_MHz": 1.74}, "Ga2": {"Vzz_1e21_V_per_m2": 5.36, "asymmetry": 0.87, "Vzz_axis": "along b", "isotope": "69Ga", "quadrupole_coupling_size_MHz": 22.2, "highest_NQR_line_MHz": 12.4}, "Ge": {"Vzz_1e21_V_per_m2": 1.84, "asymmetry": 0.93, "isotope": "73Ge", "quadrupole_coupling_size_MHz": 8.72, "highest_NQR_line_MHz": 1.34}}}, "ground_state": {"method": "r²SCAN", "program": "dft", "energy_above_hull_meV_per_atom": 71, "magnetic_order": "none"}, "notes_on_the_results": {"notes": ["By Löwdin's projections, Ga1's p orbital along the axis of Vzz holds 0.70 electrons, and the two across it 0.76 each on average; Ga2's p orbital along the axis of Vzz holds 0.54 electrons, and the two across it 0.67 each on average. These counts move charge from anions to cations, so they compare only between sites with like neighbours, and to about 0.03 electron. In our tests an imbalance of under 0.2 electron followed the gradient poorly.", "At Ba, In and Ge, a coarser mesh of k-points may change the gradient by up to a quarter, or by 0.04 × 10²¹ V/m² where it is small.", "Where the asymmetry is near 1, Vzz's sign and axis say little."]}, "run_times": {"this_property": ["r²SCAN single point with electric field gradients (5 atoms, 3,200 k-points): 34 s on 16 vCPUs (AMD EPYC).", "r²SCAN single point with electric field gradients (5 atoms, 1,600 k-points): 38 s on 4 vCPUs (AMD EPYC).", "r²SCAN single point (5 atoms, 768 k-points): 28 s on 4 vCPUs (AMD EPYC).", "Together these used 13 vCPU-minutes."]}}